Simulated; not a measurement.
{"formula": "ZnGa2Te4", "space_group": "I-4", "property": "point defect", "of": {"defect": "Te vacancy"}, "method": {"name": "r²SCAN+rVV10 supercell at one k-point, searched from several starting structures in PBEsol, corrected for its size, and set against HSE06's band edges", "program": "VASP 6.6.1, with our DFT code for the band edges and the permittivity, and pydefect 0.10.1 for the correction", "known_error": "Seven anion vacancies' levels were 0.6 eV from measured ones on average; formation energies were 0.5 eV off for Schottky and Frenkel pairs, nearly all in halides, and a like calculation of neutral oxygen vacancies was 0.8 eV off."}, "notes": ["Charges from +2 to −2 were calculated, in a supercell of 56 atoms whose images lie 11.9 Å apart. There, at one mean-value k-point, away from Γ, VASP relaxed 13 defect structures with PBEsol, and then, with r²SCAN+rVV10, the best at each charge that the defect held. A relaxation stops, often at its first step in the second functional, once it is predicted to gain under 4 meV more in the first or 8 meV in the second, and that gain is counted. One that runs out of steps may have up to 50 meV left. The size correction (after Kumagai and Oba) uses a static permittivity of 11.4 to 11.9 by axis.", "The remaining notes are on the crystal's structure and ground state.", "The gap in r²SCAN+rVV10 is typically 20 to 30% too narrow, by our tests.", "With spin–orbit coupling a gap in r²SCAN+rVV10 is usually too narrow, so it needn't be nearer the real one than the gap without."], "caution": "Some of these results are doubtful; see the notes after them.", "structure": {"cell": {"a": 5.971, "c": 11.811}, "sites": [["Zn", "2a", 0, 0, 0], ["Ga", "2b", 0, 0, 0.5], ["Ga", "2c", 0, 0.5, 0.25], ["Te", "8g", 0.2327, 0.2645, 0.6335]], "relaxed_in": "r²SCAN+rVV10", "starting_structure": "a calculated one from the Materials Project"}, "values": {"host_band_gap_eV": 1.8, "stable_charges": [2, 0, -1, -2], "transition_levels": [{"charges": "+2/0", "above_valence_band_eV": 0.28, "below_conduction_band_eV": 1.52}, {"charges": "0/-1", "above_valence_band_eV": 1.28, "below_conduction_band_eV": 0.52}, {"charges": "-1/-2", "above_valence_band_eV": 1.44, "below_conduction_band_eV": 0.37}], "formation_energy_with_fermi_level_at_valence_band_top_eV": {"+2": 1.41, "+1": 1.99, "0": 1.98, "-1": 3.26, "-2": 4.7}, "formation_energy_with_fermi_level_in_mid_gap_eV": 1.98, "growth_for_these_energies": {"favours_the_defect": "most", "chemical_potentials_from_elements_at_0_K_eV": {"Te": -0.4}, "in_equilibrium_with": ["solid ZnTe from the Materials Project", "solid GaTe from the Materials Project"]}, "opposite_growth": {"chemical_potentials_from_elements_at_0_K_eV": {"Te": 0.0}, "in_equilibrium_with": ["elemental Te"], "adds_to_formation_energy_eV": 0.4}, "unpaired_electrons": {"+2": 0, "0": 0, "-1": 1, "-2": 0}, "capture_of_a_carrier": {"charge_before": 2, "captures": "electron", "zero_phonon_line_eV": 1.22, "relaxation_energy_eV": 0.63, "mean_phonon_energy_meV": 6, "huang_rhys_factor": 99.1, "classical_barrier_to_nonradiative_capture_eV": 0.14, "emission_peak_if_radiative_eV": 0.59, "emission_width_at_300_K_eV": 0.43}}, "ground_state": {"method": "r²SCAN+rVV10", "program": "our DFT code", "energy_above_hull_meV_per_atom": 0, "magnetic_order": "none"}, "notes_on_the_results": {"notes": ["Aligned by the mean electrostatic potential, HSE06's valence-band top lies 0.21 eV below r²SCAN+rVV10's, and its conduction-band bottom 0.22 eV above r²SCAN+rVV10's, whose gap is 1.37 eV with the supercell's settings. These values leave out spin–orbit coupling, which narrows the ground state's gap by 0.27 eV. Unless it is said below, a deep level stays put while those edges move, so its depth changes by that edge's shift.", "The level (+2/0) takes more than one electron at once (negative U), and there the charge +1 lies 0.30 eV higher.", "At a charge of +2, its 2 nearest Ga (at first 2.63 Å away) move about 0.65 Å outwards, and its nearest Zn (at first 2.65 Å away) moves about 0.65 Å outwards. At a charge of 0, its 2 nearest Ga (at first 2.63 Å away) move about 0.55 Å inwards, and its nearest Zn (at first 2.65 Å away) moves about 0.6 Å outwards. At a charge of −1, with one unpaired electron and 56% of the atoms' spin on two Ga and one Te, its 2 nearest Ga (at first 2.63 Å away) move about 0.65 Å inwards, and its nearest Zn (at first 2.65 Å away) moves about 0.55 Å outwards. At a charge of −2, its 2 nearest Ga (at first 2.63 Å away) move about 0.75 Å inwards, and its nearest Zn (at first 2.65 Å away) moves by under 0.05 Å on average.", "At a charge of +2 the defect can capture an electron from the conduction-band bottom, which frees 1.22 eV. The atoms then move, by 7.6 amu^½ Å in mass-weighted distance, and give 0.63 eV to phonons, so the emission peaks at 0.59 eV. Of that relaxation, 0.05 eV is the correction for the cell's size, mostly for the ions' polarisation beyond it. The motion and its forces are only those within the cell. By the forces that set off that motion, the phonons' mean energy is 6 meV, and so the Huang–Rhys factor is 99. That makes the band 0.15 eV wide at half its height in the cold, and 0.43 eV at 300 K. The two states' parabolas cross 0.14 eV up, which is the classical barrier to capture without light. Any error in HSE06's gap passes into these energies. This capture is at the level (+2/+1), 0.58 eV above the valence-band top and 1.22 eV below the conduction-band bottom. That isn't among the levels above, since the state at a charge of +1 misses being stable by 0.30 eV where it comes nearest. In that state, with one unpaired electron and 42% of the atoms' spin on one Ga, its 2 nearest Ga (at first 2.63 Å away) move by up to 0.6 Å outwards and 0.2 Å inwards, and its nearest Zn (at first 2.65 Å away) moves about 0.55 Å outwards. Stiff modes rule the phonons' mean energy, so the Huang–Rhys factor is a lower bound. In our tests in GaN, this method's emission peaks were 0.15 to 0.9 eV too low.", "That near the valence-band top, and at so high a charge, (+2/0) may not lie in the gap at all, given the error of the correction for the cell's size.", "The charge −1 is stable by only 0.08 eV, which is within this method's error, so it may not be stable at all."]}, "run_times": {"this_property": ["Our DFT code, r²SCAN single point, 2 runs (7 atoms): 6 s (4×4×4 k-mesh) and 13 s (200 k-points) on 4 vCPUs.", "Our DFT code, r²SCAN single point with band energies, 2 runs (7 atoms, 4×4×4 k-mesh): 8 s (bands at 27 k-points) and 18 s (bands at 62 k-points) on 4 vCPUs.", "Our DFT code, HSE06 single point with band energies (7 atoms, 75 k-points, bands at 4 k-points): 1.8 min on 16 vCPUs (AMD EPYC).", "Our DFT code, r²SCAN single point with band energies (7 atoms, 5×5×5 k-mesh, bands at 4 k-points): 9 s on 4 vCPUs (AMD EPYC).", "Our DFT code, r²SCAN DFPT Γ-point phonons, permittivity and Born charges with their ground state (7 atoms, 75 k-points, 7×7×7 k-mesh for the density and further k-points of its own for the field's response): 65 s on 16 vCPUs (AMD EPYC).", "pydefect, finite-size charge corrections, 16 runs: 3 to 4 s each on 4 vCPUs (AMD EPYC), summing to 57 s.", "Its runs, timed or not, include those on the perfect crystal, and any on an element, but not those behind its hull of competing phases."]}}